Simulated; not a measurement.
{"formula": "MgTiNiZn", "space_group": "F-43m", "property": "Bader charges", "method": {"name": "r²SCAN, with Bader's analysis of the density", "program": "our DFT code", "known_error": "In our tests on over 100 crystals, our DFT code's and VASP's mean charges of an element differed by 0.01 e in the median, and by about 0.3 e at most, in perchlorates, where our DFT code's match a calculation with all the electrons."}, "notes": ["A Bader charge is not an oxidation state: in a salt it's usually smaller, and in an alloy it also counts how the atoms share the space.", "Our own script averages the atoms' charges, and gives any maximum of the density on a bond between two like atoms of a non-metal or metalloid to those atoms.", "Electrons between the atoms, as in an electride, count as an atom's unless the density has a maximum there."], "structure": {"cell": {"a": 6.131}, "sites": [["Mg", "4a", 0, 0, 0], ["Ti", "4b", 0.5, 0.5, 0.5], ["Ni", "4c", 0.25, 0.25, 0.25], ["Zn", "4d", 0.75, 0.75, 0.75]], "relaxed_in": "r²SCAN", "starting_structure": "a calculated one from the Open Quantum Materials Database"}, "values": {"mean_charges_e": {"Mg": 1.57, "Ti": 1.21, "Ni": -1.65, "Zn": -1.12}, "mean_basin_volumes_Å3": {"Mg": 5.3, "Ti": 11.5, "Ni": 21.2, "Zn": 19.7}}, "ground_state": {"method": "r²SCAN", "program": "our DFT code", "energy_above_hull_meV_per_atom": 81, "magnetic_order": "none"}, "run_times": {"this_property": ["Our DFT code, r²SCAN single point with Bader charges (4 atoms, 15×15×15 k-mesh): 12 s on 4 vCPUs (AMD EPYC)."]}}